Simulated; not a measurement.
{"formula": "SrZrO3", "space_group": "I4/mcm", "property": "thermal expansion", "method": {"name": "harmonic phonons by finite displacements in r²SCAN", "program": "Our DFT code for the forces and phonopy 4.13 for the interpolation, with our own scripts for the force constants and sums", "known_error": "In our tests of r²SCAN, 11 of 136 crystals with a measured structure had an imaginary mode, and in 7 crystals whose lowest mode was at 20i to 73i cm⁻¹, VASP's lay within 9 cm⁻¹ of it."}, "notes": ["The remaining notes are on the crystal's structure and ground state.", "A real form can lie above another if it is made at high pressure or temperature. DFT can also misrank two forms, as r²SCAN puts rutile above anatase, and hcp Co above bcc.", "The gap in r²SCAN is typically 20 to 30% too narrow, by our tests."], "caution": "Some of these results are doubtful; see the notes after them.", "structure": {"cell": {"a": 5.771, "c": 8.358}, "sites": [["Sr", "4b", 0, 0.5, 0.25], ["Zr", "4c", 0, 0, 0], ["O", "4a", 0, 0, 0.25], ["O", "8h", 0.192, 0.692, 0]], "relaxed_in": "r²SCAN", "starting_structure": "a calculated one from the Materials Project"}, "values": {"mean_linear_expansion_at_300_K_1e-6_per_K": null}, "ground_state": {"method": "r²SCAN", "program": "our DFT code", "energy_above_hull_meV_per_atom": 10, "magnetic_order": "none"}, "notes_on_the_results": {"notes": ["No expansion was calculated, since the quasi-harmonic approximation needs every phonon to be real.", "There are imaginary modes at 3 of the 10 wavevectors that were calculated. The lowest calculated mode is 84i cm⁻¹ at Γ. It has 87% of its kinetic energy on O and 13% on Sr. O moves furthest. So the crystal would distort at 0 K, unless zero-point motion prevents it. Heat can make such a structure stable, which harmonic phonons can't show.", "The remaining notes are on the crystal's structure and ground state.", "The crystal lies 10 meV per atom above another structure of this formula, a measured one (COD 1528398) in space group Pnma."]}, "run_times": {"this_property": ["Our DFT code, r²SCAN single point, 26 runs: from 11 s (10 atoms, 4×4×4 k-mesh) to 34 s (20 atoms, 32 k-points) on 4 vCPUs (AMD EPYC), summing to 9.3 min.", "Our DFT code, r²SCAN single point, 30 runs (40 atoms, 16 k-points): 8 to 16 s each on 16 vCPUs (AMD EPYC), summing to 6.4 min.", "Our DFT code, r²SCAN DFPT permittivity and Born charges with their ground state (10 atoms, 75 k-points, further k-points of its own for the field's response): 19 s on 4 vCPUs (AMD EPYC).", "phonopy, phonon spectrum and thermal properties from given force constants (10 atoms): 4 s on 4 vCPUs (AMD EPYC).", "phonopy, phonon density of states from given force constants (10 atoms): 3 s on 4 vCPUs (AMD EPYC).", "Together these used 2.4 vCPU-hours."]}}